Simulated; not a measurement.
{"title": "Dissociative adsorption, on bare Mo(110): MoCl₅ dissociates at its bond to Cl", "sort": "dissociative adsorption", "process": "Steps of this sort occur in chemical vapour and atomic layer deposition. These molecules and this surface are one of many combinations that were calculated for comparison, and need not be a working process.", "equation": "MoCl₅ → MoCl₄* + Cl*", "notation": "A star marks what is bound to the surface.", "surface": "bare Mo(110)", "molecules": ["MoCl₅, molybdenum pentachloride"], "series": [{"series": "on several surfaces: MoCl₅ dissociates at its bond to Cl", "what_changes": "the surface", "here": "bare Mo(110)"}, {"series": "on bare Mo(110): MCl₅ dissociates at its bond to Cl", "what_changes": "the central atom M", "here": "Mo"}, {"series": "on bare Mo(110): a precursor of Mo dissociates at its bond to Cl", "what_changes": "the rest of the precursor", "here": "MoCl₅"}, {"series": "on bare Mo(110): MoCl₅ loses one Cl after another, the first as it arrives from the gas", "what_changes": "the number of ligands already lost", "here": 0}], "method": {"slab": "The slab was cut from the bulk crystal, with 4 atomic layers. The lowest 2 are held at the bulk's places. The cell has r²SCAN+rVV10's own lattice constants. For this record DFT relaxed all but the 32 held atoms of the slab's 64 (Mo₆₄), in a periodic cell of 10.89 by 10.89 Å at 109° (1.12 nm²) that is 27.5 Å high.", "dft": "Plane-wave PAW DFT in our DFT code, with a cutoff of 510 eV (around which the plane waves fade out), a 3×3 mesh of k-points centred on Γ, Gaussian smearing of 0.2 eV and a dipole correction. Each gas is one molecule in a box, at the same cutoff. Structures were converged on r²SCAN+rVV10's own forces, to 0.03 eV/Å unless a doubt says otherwise, by our optimiser, in which a learned potential only chooses the next point. Each energy is then a single point with a search for lower electronic states, magnetic ones included. The values in rev-vdW-DF2 and RPBE are such single points on r²SCAN+rVV10's structures, and not those methods' own minima or saddles. RPBE has no dispersion term, so can put a state that dispersion binds, as it does a large adsorbed molecule, far too high.", "search": "Paths were searched with the potential PET-MAD (PET-MAD-S 1.6, learned from r²SCAN without spin), with D3(BJ) added. From 6 choices of reacting atoms it relaxed 224 poses with the bonds half made, tried to climb from 37 of them to saddles, and drove the bonds from 20 other starts, and found 28 paths, repeats included. The choices were of these sorts: over one Mo atom; with the molecule's Mo brought to a Mo atom bonded to ten Mo, and its Cl to a Mo atom bonded to ten Mo; with only the ligand brought to a Mo atom bonded to ten Mo. A second learned potential made 148 further searches for saddles and relaxed 200 poses of the adsorbed gas. One of the lowest paths was then tried in DFT. A lower path, or another reaction altogether, may exist. Any barrier between the gas and the path's start wasn't searched for in DFT.", "zero_point_terms": "They are harmonic, from the vibrations of 7 atoms at and around the reacting bonds, with all the others held. Each is for r²SCAN+rVV10's own states, and needn't suit a method whose value is between others.", "warnings": "The optimiser's points go through the program's interface for dynamics, which can warn of a trajectory's energy whenever the search jumps to an unrelated structure. A real change of electronic state at a given structure shows against its single point, and is then listed as a doubt."}, "known_errors": ["This sort of step missed our check against measurements. Against 10 barriers from the gas to the dissociation of H₂, CH₄ and NH₃ on elemental metals, derived from experiments, r²SCAN+rVV10 was off by 0.34 eV on average (55% of their mean size), and too low in 9. Of 24 differences over 0.3 eV between those cases, r²SCAN+rVV10 had the right sign in 24, and was off by 0.26 eV (35%) on average. Most of the references are for a rigid face, where ours relaxes. That of H₂ on Ru is on the way in from the gas, where ours is a later saddle. No precursor was checked.", "In 97 random steps of this kind, searched with one potential, a second search with twice the tries found a path more than 0.1 eV lower, or one with no barrier, in 16, where barriers averaged 0.9 eV. Three slower ones hadn't ended, and neither search can find a mechanism that wasn't among its routes.", "On our structures, mostly of non-metals, VASP's single points repeated 133 of r²SCAN+rVV10's barriers to 0.008 eV on average (1% of their mean size), and 159 reaction energies to 0.012 eV (1%). A finer k-mesh moved such values by under 0.01 eV on average (under 1%), and by 0.17 eV at most.", "Energies are electronic ones, extrapolated to no smearing, with no zero-point, thermal or entropy terms and no spin–orbit coupling. They hold for this slab and coverage, and the slab's size wasn't varied for this case."], "doubts": ["Some of these results are doubtful; see the notes after them."], "reacting_bonds": {"site_and_mechanism": "with only the ligand brought to a Mo atom bonded to ten Mo", "bonds_to_break": ["Mo65–Cl67"], "pairs_that_the_search_drew_together": ["Cl67–Mo52"]}, "outcome": "No barrier was found along this path. DFT followed it downhill to the reacted state. It starts 0.71 eV below the reactants apart, with the gas's nearest atom 3.7 Å from one of the surface's.", "values": [{"quantity": "barrier from the path's start to its end", "definition": "No saddle was found, in r²SCAN+rVV10. The other methods didn't test that.", "eV": {"r²SCAN+rVV10": 0.0}}, {"quantity": "reaction energy, with further reactions", "definition": "The energy of the path's end less that of the reactants apart. It's negative where the step releases energy. The product is the minimum in which this path ends, and may not be the lowest. It isn't that of the equation as written, since other bonds have changed too (in the path's end, Mo50–Mo65, Mo51–Mo65, Mo51–Cl70, Mo54–Mo65, Mo55–Mo65, Mo62–Cl70 and Mo63–Cl70 formed, and Mo65–Cl70 parted).", "eV": {"r²SCAN+rVV10": -7.75, "rev-vdW-DF2": -7.17, "RPBE": -4.95}, "agreement": "The slab's 2 methods with dispersion agree on the sign, and span 0.58 eV, or 7% of r²SCAN+rVV10's value. RPBE, without dispersion, has the same sign as r²SCAN+rVV10.", "zero_point_term_to_add_eV": {"r²SCAN+rVV10": 0.01}}, {"quantity": "reaction energy to the lowest product found", "definition": "The same equation's energy, to the lowest product of a separate search over sites and conformers, which a learned potential proposed and DFT relaxed. No path to that product was calculated. This case's series take this value. Its route or site, before it relaxed: with the molecule's Mo brought to a Mo atom bonded to ten Mo, and its Cl to a Mo atom bonded to ten Mo. In it Mo65 is bonded to Cl69, Cl70, Mo51, Mo63, Cl66, Cl68, Mo62 and Mo52; Cl67 is bonded to Mo61, Mo49 and Mo64.", "eV": {"r²SCAN+rVV10": -8.3, "rev-vdW-DF2": -7.68, "RPBE": -5.35}, "agreement": "The slab's 2 methods with dispersion agree on the sign, and span 0.62 eV, or 7% of r²SCAN+rVV10's value. RPBE, without dispersion, has the same sign as r²SCAN+rVV10."}], "notes": ["DFT's first path had no barrier, and ended on the surface, before anything left, at -7.75 eV from the reactants apart in r²SCAN+rVV10. It then tried the proposed paths whose products the potential put lower. That gave no path, so this record gives the first."], "states": {"about": "All of these are r²SCAN+rVV10's, unless a key names another method. An atom's number is its place in the cell, and a bonded neighbour is any atom within about 1.3 times the sum of the covalent radii, which at a saddle can be a mere contact. Energies count from the surface before the step, with any arriving gas far away. Atoms' moments are Hirshfeld's. Where a molecule has no bound empty level, its LUMO is a state of its box. A d band's centre is taken from 10 eV below the Fermi level to 5 eV above. The dipole is the whole cell's, and is positive where its positive end is on top.", "in_order": [{"state": "the surface before the step", "is": "a minimum", "bonded_neighbours_Å": {"Mo52": "10 Mo at 2.65 to 3.14"}, "bader_charges_e": {"Mo52": -0.07}, "work_function_eV": 4.74, "d_band_centres_from_the_fermi_level_eV": {"Mo52": -0.34}, "dipole_e_Å": 0.08}, {"state": "the arriving gas", "is": "a molecule of MoCl₅", "lengths_Å": {"Mo65–Cl67": 2.31}, "bonded_neighbours_Å": {"Mo65": "Cl70 2.22, Cl69 2.23, Cl66 2.24, Cl68 2.31, Cl67 2.31", "Cl67": "Mo65 2.31"}, "bader_charges_e": {"Mo65": 2.08, "Cl67": -0.46}, "moments_muB": {"molecule": 1.0, "Mo65": 0.79}, "homo_lumo_gap_eV": {"r²SCAN+rVV10": 0.49}}, {"state": "the path's start", "is": "no minimum, but the point from which DFT's free relaxation began, as the potential's search placed it", "energy_eV": -0.71, "lengths_Å": {"Mo65–Cl67": 2.46, "Cl67–Mo52": 3.72}}, {"state": "the path's end", "is": "a minimum", "energy_eV": -7.75, "lengths_Å": {"Mo65–Cl67": 3.48, "Cl67–Mo52": 2.46}, "bonded_neighbours_Å": {"Mo52": "Cl67 2.46, 10 Mo at 2.59 to 3.18", "Mo65": "Cl68 2.31, Cl66 2.49, Cl69 2.65, Mo55 2.51, Mo50 2.55, Mo51 2.65, Mo54 2.97", "Cl67": "Mo52 2.46, Mo56 2.54, Mo51 2.62"}, "bader_charges_e": {"Mo52": 0.15, "Mo65": 0.79, "Cl67": -0.62, "sum over the atoms from the gas": -2.29}, "work_function_eV": 5.02, "dipole_e_Å": -0.13, "other_bonds_since_the_reactants": "Mo49–Cl66, Mo50–Mo65, Mo50–Cl66, Mo51–Mo65, Mo51–Cl67, Mo51–Cl70, Mo54–Mo65, Mo54–Cl66 and 6 more formed, and Mo65–Cl70 parted"}]}, "structures": {"about": "Positions in Å of the reacting groups and the atoms that hold them, with the vacuum along +z. The slab is periodic in its plane, so two bonded atoms may be printed a cell apart. The minima and saddles are r²SCAN+rVV10's.", "the path's start": "Mo49 7.26 -5.13 12.59; Mo50 6.35 -2.57 12.59; Mo51 5.45 0.00 12.59; Mo52 4.54 2.57 12.64; Mo54 9.07 -2.56 12.59; Mo55 8.17 0.00 12.59; Mo56 7.26 2.57 12.60; Mo59 10.89 0.00 12.59; Mo62 3.63 -2.57 12.59; Mo63 2.72 0.00 12.60; Mo65 4.78 1.63 18.56; Cl66 6.55 0.27 18.59; Cl67 5.36 2.29 16.26; Cl68 4.18 0.98 20.68; Cl69 5.05 3.75 19.23; Cl70 2.81 0.90 17.73", "the path's end": "Mo49 7.27 -5.17 12.60; Mo50 6.34 -2.60 12.66; Mo51 5.55 -0.11 12.91; Mo52 4.46 2.65 12.61; Mo54 9.07 -2.60 12.61; Mo55 8.24 0.04 12.57; Mo56 7.25 2.56 12.63; Mo59 10.93 -0.05 12.66; Mo62 3.67 -2.59 12.65; Mo63 2.60 0.06 12.62; Mo65 7.32 -1.20 14.56; Cl66 7.79 -3.64 14.63; Cl67 5.75 1.91 14.57; Cl68 6.61 -0.76 16.72; Cl69 9.56 0.18 14.80; Cl70 3.70 -0.90 14.57"}, "notes_on_the_results": {"doubts": ["By the path's end, Mo50–Mo65, Mo51–Mo65, Mo51–Cl70, Mo54–Mo65, Mo55–Mo65, Mo62–Cl70 and Mo63–Cl70 formed, and Mo65–Cl70 parted too. The equation doesn't show that, and the energies include it."]}, "run_times": ["search for the step's paths with the learned potential PET-MAD and D3(BJ) (70 atoms): 849 s on 16 vCPUs (Intel Xeon).", "first guesses at the step's saddles with the learned potential PET-MAD and D3(BJ) (70 atoms): 141 s on 16 vCPUs (Intel Xeon).", "searches for saddles and their ends with a learned potential, and not DFT, 3 runs (70 atoms): 31 to 41 s each on one shared H100.", "turning groups about their bonds, with no energies: 2 s on 4 vCPUs (AMD EPYC).", "relaxations with a learned potential, and not DFT, 2 runs (70 atoms): 45 to 54 s each on one shared H100.", "checks of the proposed structures with the learned potential PET-MAD and D3(BJ), 2 runs (70 atoms): 15 to 62 s each on 8 vCPUs (AMD EPYC).", "r²SCAN+rVV10 relaxation in our DFT code, with the learned potential PET-MAD choosing the steps, 2 runs (64 atoms): 112 to 136 s each on 16 vCPUs (AMD EPYC).", "r²SCAN+rVV10 single point in our DFT code, with a search for lower electronic states, 2 runs (64 atoms): 494 to 609 s each on 16 vCPUs (AMD EPYC).", "r²SCAN+rVV10 relaxation of a molecule in our DFT code, with the learned potential PET-MAD choosing the steps (6 atoms): 71 s on 8 vCPUs (AMD EPYC).", "r²SCAN+rVV10 single point of a molecule in our DFT code, with a search for lower electronic states (6 atoms): 48 s on 8 vCPUs (AMD EPYC).", "r²SCAN+rVV10 search for saddles and their ends in our DFT code, with the learned potential PET-MAD choosing the steps, 2 runs (70 atoms): 1,822 to 4,942 s each on 32 vCPUs (AMD EPYC).", "r²SCAN+rVV10 single point in our DFT code, with a search for lower electronic states, 11 runs (70 atoms): 207 to 379 s each on 32 vCPUs (AMD EPYC, Intel Xeon).", "r²SCAN+rVV10 relaxation in our DFT code, with the learned potential PET-MAD choosing the steps, 9 runs (70 atoms): 476 to 767 s each on 32 vCPUs (AMD EPYC).", "search for the lowest product with the learned potential PET-MAD and D3(BJ) (70 atoms): 245 s on 16 vCPUs (AMD EPYC).", "rev-vdW-DF2 single point in our DFT code, with a search for lower electronic states, 5 runs (64 to 70 atoms): 246 to 480 s each on 16 vCPUs (AMD EPYC).", "RPBE single point in our DFT code, with a search for lower electronic states, 5 runs (64 to 70 atoms): 235 to 408 s each on 16 vCPUs (AMD EPYC).", "rev-vdW-DF2 single point of a molecule in our DFT code, with a search for lower electronic states (6 atoms): 30 s on 8 vCPUs (AMD EPYC).", "RPBE single point of a molecule in our DFT code, with a search for lower electronic states (6 atoms): 20 s on 8 vCPUs (AMD EPYC).", "r²SCAN+rVV10 force constants by finite differences in our DFT code, 4 runs (64 to 70 atoms): 215 to 1,798 s each on 16 vCPUs (AMD EPYC, Intel Xeon).", "r²SCAN+rVV10 force constants by finite differences in our DFT code (6 atoms): 450 s on 8 vCPUs (Intel Xeon)."]}